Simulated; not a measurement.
{"formula": "Sr3Rh2Sn7", "space_group": "Cmmm", "property": "Mössbauer parameters", "of": {"nucleus": "119Sn"}, "method": {"name": "r²SCAN", "program": "dft", "known_error": "In our tests its isomer shifts missed 27 measured ones by 0.12 mm/s on average, and its splittings were typically a quarter off, and too large for tin(II)."}, "notes": ["The parameters are for atoms at rest. Velocities are for the γ ray of 23.87 keV. The splitting has the sign of eQVzz, for the excited level's tabulated quadrupole moment Q of −132 mb (Stone, IAEA, INDC(NDS)-0833, 2021). A site's number counts its element's sites in the structure's order.", "The isomer shift is against CaSnO₃ or SnO₂, from the density at the nucleus by a straight line that is fitted to the measured shifts of 27 sites. How well it ranks similar crystals hasn't been tested.", "Spin–orbit coupling is left out, which can move the gradients at and beside Sn. In our tests it moved some heavy elements' by next to nothing, and Bi's in Bi₂Se₃ by over half."], "structure": {"cell": {"a": 4.705, "b": 28.303, "c": 4.79}, "sites": [["Sr", "2a", 0, 0, 0], ["Sr", "4j", 0, 0.3179, 0.5], ["Rh", "4i", 0, 0.1274, 0], ["Sn", "2c", 0.5, 0, 0.5], ["Sn", "4i", 0, 0.2192, 0], ["Sn", "4i", 0, 0.4138, 0], ["Sn", "4j", 0, 0.0872, 0.5]], "relaxed_in": "r²SCAN", "starting_structure": "a calculated one from the Alexandria database"}, "values": {"sites": {"Sn1": {"isomer_shift_mm_per_s": 2.48, "quadrupole_splitting_mm_per_s": -0.71, "Vzz_1e21_V_per_m2": 8.62, "asymmetry": 0.0, "Vzz_axis": "along b"}, "Sn2": {"isomer_shift_mm_per_s": 2.01, "quadrupole_splitting_mm_per_s": -1.01, "Vzz_1e21_V_per_m2": 11.8, "asymmetry": 0.43, "Vzz_axis": "along a"}, "Sn3": {"isomer_shift_mm_per_s": 2.19, "quadrupole_splitting_mm_per_s": -2.16, "Vzz_1e21_V_per_m2": 25.8, "asymmetry": 0.25, "Vzz_axis": "along c"}, "Sn4": {"isomer_shift_mm_per_s": 2.12, "quadrupole_splitting_mm_per_s": -1.82, "Vzz_1e21_V_per_m2": 21.5, "asymmetry": 0.35, "Vzz_axis": "along a"}}, "mean_isomer_shift_mm_per_s": 2.16}, "ground_state": {"method": "r²SCAN", "program": "dft", "energy_above_hull_meV_per_atom": 39, "magnetic_order": "none"}, "notes_on_the_results": {"notes": ["By Löwdin's projections, Sn2's valence shell holds 1.36 s and 2.81 p electrons, of which the p orbital along the axis of Vzz holds 0.83 electrons, and the two across it 0.99 each on average; Sn3's valence shell holds 1.42 s and 2.55 p electrons, of which the p orbital along the axis of Vzz holds 0.69 electrons, and the two across it 0.93 each on average; Sn4's valence shell holds 1.41 s and 2.57 p electrons, of which the p orbital along the axis of Vzz holds 0.73 electrons, and the two across it 0.92 each on average. These counts move charge from anions to cations, so they compare only between sites with like neighbours, and to about 0.03 electron. In our tests such counts followed large changes of a gradient, but not always those of about 10%. In a few test crystals an s electron was worth about +3.6 mm/s of shift, and a p electron −0.4."]}, "run_times": {"this_property": ["r²SCAN single point with electric field gradients, 2 runs (12 atoms): 16 s (432 k-points) and 22 s (630 k-points) on 16 vCPUs (AMD EPYC).", "r²SCAN single point (12 atoms, 432 k-points): 21 s on 16 vCPUs (AMD EPYC).", "Together these used 16 vCPU-minutes."]}}